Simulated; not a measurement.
{"formula": "ScIrGa", "space_group": "Pnma", "property": "Bader charges", "method": {"name": "r²SCAN, with Bader's analysis of the density", "program": "our DFT code", "known_error": "In our tests on over 100 crystals, our DFT code's and VASP's mean charges of an element differed by 0.01 e in the median, and by about 0.3 e at most, in perchlorates, where our DFT code's match a calculation with all the electrons."}, "notes": ["A Bader charge is not an oxidation state: in a salt it's usually smaller, and in an alloy it also counts how the atoms share the space.", "Our own script averages the atoms' charges, and gives any maximum of the density on a bond between two like atoms of a non-metal or metalloid to those atoms.", "Electrons between the atoms, as in an electride, count as an atom's unless the density has a maximum there.", "The values leave out spin–orbit coupling."], "structure": {"cell": {"a": 6.38, "b": 4.257, "c": 7.491}, "sites": [["Sc", "4c", 0.0215, 0.25, 0.1845], ["Ir", "4c", 0.2604, 0.25, 0.8882], ["Ga", "4c", 0.1584, 0.25, 0.5651]], "relaxed_in": "r²SCAN", "starting_structure": "a calculated one from the Alexandria database"}, "values": {"mean_charges_e": {"Sc": 1.63, "Ir": -1.86, "Ga": 0.23}, "mean_basin_volumes_Å3": {"Sc": 10.7, "Ir": 25.8, "Ga": 14.4}}, "ground_state": {"method": "r²SCAN", "program": "our DFT code", "energy_above_hull_meV_per_atom": 9, "magnetic_order": "none"}, "run_times": {"this_property": ["Our DFT code, r²SCAN single point with Bader charges (12 atoms, 432 k-points): 48 s on 4 vCPUs (AMD EPYC)."]}}